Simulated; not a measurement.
{"formula": "HfNb2Al", "space_group": "P2_1/m", "property": "plasma frequency and Fermi velocity", "method": {"name": "r²SCAN", "program": "The DFT code and BoltzTraP2 26.3.1", "known_error": "In our tests on 28 metals, its plasma frequencies missed the measured ones by 13% in the median and were mostly too high, most of all in the magnets Fe and FeSn, at 1.7 and 2.6 times the measured."}, "notes": ["BoltzTraP2 interpolated the bands from 2870 irreducible k-points. The sums over the Fermi surface are at 300 K, without spin–orbit coupling. The plasma frequency is Drude's, unscreened. All electrons are taken to have one mean free path λ, which isn't calculated. Correlations that make electrons heavier are left out."], "structure": {"cell": {"a": 3.413, "b": 4.34, "c": 10.241, "beta": 99.55}, "sites": [["Hf", "2e", 0.1953, 0.25, 0.3923], ["Nb", "2e", 0.5657, 0.25, 0.132], ["Nb", "2e", 0.9462, 0.25, 0.892], ["Al", "2e", 0.3387, 0.25, 0.6761]], "relaxed_in": "r²SCAN", "starting_structure": "a calculated one from the Alexandria database"}, "values": {"plasma_frequency_eV": 4.33, "rms_fermi_velocity_1e5_m_per_s": 4.11, "resistivity_times_mean_free_path_1e-16_ohm_m2": 11.8, "lowest_plasma_frequency_eV": 2.62, "highest_plasma_frequency_eV": 5.75, "resistivity_times_mean_free_path_along_best_axis_1e-16_ohm_m2": 6.88, "resistivity_times_mean_free_path_along_worst_axis_1e-16_ohm_m2": 26.2}, "ground_state": {"method": "r²SCAN", "program": "dft", "energy_above_hull_meV_per_atom": 55, "magnetic_order": "none"}, "notes_on_the_results": {"notes": ["The plasma frequency is 5.75 eV along a, 4.05 along b and 2.62 normal to the ab plane, with a root mean square of 4.33. On their own k-mesh, these sums have 0.80 states per eV and atom at the Fermi level.", "The resistivity times λ is 6.88 × 10⁻¹⁶ Ω m² along a, 14.0 along b and 26.2 normal to the ab plane, with a harmonic mean of 11.8.", "The remaining notes are on the crystal's structure and ground state.", "The crystal's structure is within 0.1 Å of space group Cmcm."]}, "run_times": {"this_property": ["r²SCAN single point with band energies, 8 runs (8 atoms, 300 k-points): from 8 s (bands at 150 k-points) to 33 s (bands at 1,435 k-points) on 16 vCPUs (AMD EPYC), summing to 2.5 min.", "BoltzTraP2, band interpolation and Boltzmann transport, 4 runs (8 atoms, 8 bands): from 4 s (150 irreducible k-points) to 33 s (2,870 irreducible k-points) on 4 vCPUs (AMD EPYC), summing to 47 s.", "Together these used 43 vCPU-minutes."]}}